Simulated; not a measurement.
{"formula": "Li2AgZnF6", "space_group": "P1", "property": "effective masses", "method": {"name": "r²SCAN without spin–orbit coupling or phonons, as the bare bands' conductivity masses, averaged over each edge's carriers at 300 K", "program": "The DFT code and BoltzTraP2 26.3.1"}, "notes": ["A carrier's mass is the harmonic mean over directions.", "The distance to the next band is the least at one k-point, among the states within 0.1 eV of the edge.", "The moments are held in their order, which a real crystal may have lost at 300 K. Another order, even of nearly the same energy, can halve or double a heavy mass.", "Values are capped at 50 mₑ. A heavier mass is only rough, and the interpolation's noise can make it far too light.", "The remaining notes are on the crystal's structure and ground state.", "r²SCAN can choose the wrong magnetic order, or give one to a crystal that really has none."], "caution": "Some of these results are doubtful; see the notes after them.", "structure": {"cell": {"a": 5.118, "b": 5.273, "c": 5.453, "alpha": 64.54, "beta": 89.72, "gamma": 61.42}, "sites": [["Li", "1a", 0, 0, 0], ["Li", "1a", 0.4756, 0.9792, 0.5128], ["Ag", "1a", 0.761, 0.4316, 0.3694], ["Zn", "1a", 0.2668, 0.4309, 0.8802], ["F", "1a", 0.0355, 0.5882, 0.1463], ["F", "1a", 0.214, 0.8729, 0.7207], ["F", "1a", 0.3132, 0.003, 0.1684], ["F", "1a", 0.5273, 0.2426, 0.6499], ["F", "1a", 0.6791, 0.2268, 0.1459], ["F", "1a", 0.8632, 0.5628, 0.66]], "relaxed_in": "r²SCAN", "starting_structure": "a calculated one from the Alexandria database"}, "values": {"electron_mass_mₑ": 28, "electron_masses_by_direction_mₑ": {"at 7° from a": 11, "at 14° from the normal to the ab plane": "over 50", "at 25° from [1−1−1]": "over 50"}, "electron_density_of_states_mass_mₑ": 19, "effective_density_of_conduction_states_at_300_K_per_cm3": 2e+21, "distance_to_the_next_conduction_band_of_its_spin_eV": 3.42, "hole_mass_mₑ": 7.0, "hole_masses_by_direction_mₑ": {"at 4° from [01−1]": 4.7, "at 27° from the normal to the bc plane": 7.7, "at 19° from [1−1−1]": 11}, "hole_density_of_states_mass_mₑ": 9.6, "effective_density_of_valence_states_at_300_K_per_cm3": 7.5e+20, "distance_to_the_next_valence_band_of_its_spin_eV": 0.04}, "ground_state": {"method": "r²SCAN", "program": "dft", "energy_above_hull_meV_per_atom": 40, "magnetic_order": "antiferromagnetic"}, "notes_on_the_results": {"notes": ["Electrons: 10.9 mₑ at 7° from a, 97 at 14° from the normal to the ab plane and 280 at 25° from [1−1−1], with a harmonic mean of 28.5. Their density-of-states mass, with all bands and valleys, is 18.5 mₑ. At the edge's own wavevector, the next band of its spin lies 5.87 eV higher. Among the states within 0.1 eV of the edge, that vertical distance falls to about 3.42 eV.", "The gap of these bands, 1.12 eV, is well under HSE06's, 2.90, so their edges may be other states than the real ones, or have other shapes.", "The magnetic cell is twice as large as the crystal's primitive cell. That folds the bands, so the next band can be the same one, brought from another wavevector.", "The remaining notes are on the crystal's structure and ground state.", "Without a U, the gap in r²SCAN of a compound with moments on an open d shell can be several times too narrow."], "on_the_method": {"known_error": "We have no test on magnets or on bands as narrow as its electrons' and holes', whose masses depend strongly on the functional, and whose real carriers often hop as small polarons."}}, "run_times": {"this_property": ["r²SCAN single point with band energies, 6 runs (20 atoms, 192 k-points, spin-polarised): from 33 s (bands at 14 k-points) to 2.1 min (bands at 308 k-points) on 16 vCPUs (Intel Xeon), summing to 8.1 min.", "BoltzTraP2, band interpolation and Boltzmann transport (20 atoms, 8 bands, 396 irreducible k-points): 8 s on 4 vCPUs (AMD EPYC).", "Together these used 2.2 vCPU-hours."]}}